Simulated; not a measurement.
{"formula": "Ca3Al2O6", "space_group": "I4/mmm", "property": "spin–orbit splittings at the band edges", "method": {"name": "r²SCAN with spin–orbit coupling", "program": "dft", "known_error": "In our tests on 11 semiconductors with no atom heavier than tellurium, r²SCAN's split-off energies were typically 5% under the measured ones (in Carrier and Wei, arXiv:cond-mat/0403409), while its gaps are usually too narrow, and its spin splittings have had only one test against measurement (Sakano et al., arXiv:1205.3005)."}, "notes": ["The bands, and so the gap, were made self-consistent with spin–orbit coupling, with no atom moved.", "The crystal has an inversion, which with time reversal keeps every level twofold, so no band's spins are split.", "Coordinates of k are in the reciprocal axes of the conventional cell.", "The remaining notes are on the crystal's structure and ground state.", "The gap in r²SCAN is typically 20 to 30% too narrow, by our tests."], "structure": {"cell": {"a": 3.655, "c": 18.892}, "sites": [["Ca", "2a", 0, 0, 0], ["Ca", "4e", 0, 0, 0.1829], ["Al", "4e", 0, 0, 0.3975], ["O", "4e", 0, 0, 0.3031], ["O", "8g", 0, 0.5, 0.0832]], "relaxed_in": "r²SCAN", "starting_structure": "a calculated one from the Open Quantum Materials Database"}, "values": {"r²SCAN_gap_without_the_coupling_eV": 3.21, "r²SCAN_gap_with_the_coupling_eV": 3.21, "valence_top_at": "near k = (0.5, 0.5, 0.33)", "conduction_bottom_at": "Γ", "valence_spin_splitting_meV": 0, "valence_spin_splitting_coefficient_α_eV_Å": 0, "conduction_spin_splitting_meV": 0, "conduction_spin_splitting_coefficient_α_eV_Å": 0}, "ground_state": {"method": "r²SCAN", "program": "dft", "energy_above_hull_meV_per_atom": 41, "magnetic_order": "none"}, "notes_on_the_results": {"notes": ["Without the coupling, neither edge is a threefold level that lies clear of the other bands, so no split-off energy is given."]}, "run_times": {"this_property": ["r²SCAN+SOC single point with band energies (11 atoms, 100 k-points, with a search for the band edges): 35 s on 16 vCPUs (Intel Xeon)."]}}